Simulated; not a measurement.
{"material": "amorphous In₆₆Ga₂₄Sn₁₀ oxide", "nominal_atomic_percent": {"Ga": 9.41, "In": 25.88, "O": 60.78, "Sn": 3.92}, "how_its_cells_were_made": "The learned potential PET-MAD-S 1.6 cooled 6 melts of about 100 atoms (starting temperature 3400 to 3900 K) at 76 to 250 K/ps, with its pressure corrected to DFT's, to 45% of their starting temperature, and then to 300 K in a few ps. VASP, in r²SCAN+rVV10 without spin, then relaxed each glass's atoms and volume at 0 K. Springs kept the hot anions from pairing. So fast a quench leaves more disorder than a real glass has, and the composition may really crystallise or unmix.", "cell": "Number 2 of 6. One cell's values scatter about the glass's.", "atoms_in_the_cell": {"Ga": 10, "In": 26, "O": 62, "Sn": 4}, "structure": {"method": "A learned potential's quench, last relaxed in r²SCAN+rVV10 by our DFT code.", "cubic_cell_side_angstrom": 10.843, "positions_angstrom": {"Ga": [[7.71, 2.21, 2.96], [3.87, 5.58, 0.2], [1.55, 1.42, 3.38], [9.08, 8.63, 5.85], [8.6, 9.05, 0.79], [2.81, 5.16, 3.34], [7.27, 1.56, 6.24], [10.58, 3.98, 3.15], [8.53, 6.82, 3.09], [2.94, 8.14, 1.42]], "In": [[9.99, 1.36, 0.83], [8.58, 10.65, 8.48], [10.8, 6.1, 5.32], [3.17, 0.25, 0.85], [6.61, 5.03, 8.15], [6.71, 10.04, 3.51], [10.16, 1.22, 5.41], [1.84, 3.26, 0.4], [6.22, 8.57, 6.69], [5.03, 3.25, 1.84], [3.19, 8.18, 8.76], [7.52, 4.54, 5.14], [5.96, 8.03, 10.35], [7.48, 4.86, 0.46], [0.5, 9.03, 10.49], [9.06, 6.9, 8.57], [4.76, 2.32, 5.04], [10.83, 6.08, 0.58], [5.38, 6.98, 2.84], [1.78, 3.17, 6.22], [6.65, 0.95, 0.21], [0.87, 9.24, 7.07], [0.44, 9.11, 3.15], [9.36, 3.4, 8.63], [4.17, 5.63, 6.24], [1.15, 1.12, 8.72]], "O": [[4.85, 8.35, 1.25], [3.06, 3.54, 2.45], [7.73, 8.34, 2.23], [2.15, 3.55, 8.35], [7.01, 2.89, 1.2], [9.37, 4.97, 4.22], [0.19, 0.21, 3.76], [1.69, 8.92, 5.1], [10.71, 10.28, 8.9], [0.41, 4.27, 1.46], [9.94, 10.16, 6.28], [4.9, 1.07, 1.48], [6.07, 0.73, 4.89], [10.32, 7.51, 6.76], [0.67, 2.76, 4.34], [5.15, 9.05, 8.64], [7.24, 6.47, 9.72], [9.45, 2.62, 2.38], [6.73, 0.12, 7.38], [7.62, 0.48, 2.21], [4.01, 3.72, 10.76], [10.32, 5.34, 9.35], [2.57, 9.61, 2.59], [3.17, 6.32, 1.79], [0.95, 1.38, 6.72], [8.49, 5.12, 7.17], [2.69, 6.6, 7.29], [1.1, 7.7, 8.9], [7.27, 9.68, 10.51], [5.24, 1.25, 9.4], [5.04, 8.88, 3.81], [4.0, 6.24, 4.25], [10.15, 10.08, 1.16], [3.41, 3.9, 5.24], [5.59, 5.41, 1.27], [6.19, 3.28, 3.66], [8.15, 8.61, 7.71], [1.07, 5.43, 3.77], [0.5, 4.75, 6.8], [7.02, 6.19, 3.9], [9.58, 7.84, 10.51], [7.49, 8.92, 5.08], [2.62, 9.29, 10.74], [2.69, 1.56, 10.03], [8.39, 2.11, 4.78], [0.93, 7.81, 1.46], [8.95, 5.82, 1.57], [7.55, 3.77, 9.54], [8.93, 1.74, 7.34], [3.95, 1.76, 7.1], [2.56, 10.18, 8.1], [4.39, 9.6, 6.26], [1.42, 1.38, 1.52], [0.03, 2.47, 9.98], [9.86, 7.78, 4.1], [1.95, 5.4, 10.42], [3.13, 0.94, 4.26], [4.65, 4.52, 8.09], [4.32, 6.81, 9.81], [6.41, 3.25, 6.39], [5.98, 6.51, 6.69], [8.54, 1.1, 10.16]], "Sn": [[4.02, 2.83, 8.9], [4.66, 0.03, 7.84], [3.41, 9.77, 4.51], [1.39, 5.53, 8.47]]}}, "density": {"method": "The volume that VASP's r²SCAN+rVV10 gave after the learned potential's quench.", "known_error": "It was 4% from the measured density (root mean square) in 45 oxide glasses and dense films.", "g_per_cm3": 6.71}, "thermal_conductivity": {"method": "Calculated by the harmonic theory of Allen and Feldman, in r²SCAN+rVV10 without spin, by our plane-wave PAW DFT code. That relaxed the cell's atoms again at its volume, to 0.003 eV/Å, and found its force constants by perturbation theory, at 500 eV and Γ. They were interpolated to 4×4×4 wavevectors, with the long-ranged forces of the Born charges. A mode's diffusivity sums its couplings to the others by the heat flux, and we gave that sum's delta function a Gaussian's standard deviation of 1 meV, which is four spacings of the lower half of the modes. The modes have Bose–Einstein statistics, and the structure is frozen at every temperature. Anharmonicity, the long free paths of sound waves, any electrons' heat and a film's interfaces are left out.", "known_error": "It usually reads low, and it failed its check on films. For about 55 bulk oxide glasses at room temperature, it gave a median 0.8 of the measured value, and 0.65 to 1.1 for eight in ten. About a quarter of those were measured as diffusivities, which we multiplied by our own heat capacities. For 19 oxide and nitride films the median was 0.8 too, but that range was 0.5 to 1.6, and it predicted the changes between one laboratory's films no better than assuming none. In–Zn and In–Ga–Zn oxides read 0.45 to 0.75, and no oxide of Hf or Zr could be checked. Other temperatures are nearly unchecked, and the cold values can be much lower still, as Si₃N₄'s was at 100 K.", "at_300_k_w_per_m_k": 0.846, "along_x_y_and_z_at_300_k_w_per_m_k": [0.868, 0.824, 0.847], "by_temperature_w_per_m_k": {"100 K": 0.463, "150 K": 0.617, "200 K": 0.723, "250 K": 0.796, "300 K": 0.846, "400 K": 0.906, "500 K": 0.939, "600 K": 0.958}}, "dielectric_response": {"method": "Perturbation theory in r²SCAN+rVV10 by our DFT code, on a shifted 2×2×2 mesh, with the ions' part from the harmonic modes at Γ. One soft mode can dominate that part in a cell.", "known_error": "These weren't themselves checked against measurements. In 356 oxide cells both constants were a median 2% above those of a method in VASP, whose static constant erred by about 25% against measured oxides. That one was 1.6 to 1.8 times too high for five of nine films with much La or Zr, and only 0.4 to 0.6 of the four highest measured constants, those of Nb₂O₅, SrTa₂O₆, LaLuO₃ and a bismuth borate.", "electronic_dielectric_constant": 4.42, "static_dielectric_constant": 17.6, "mean_born_charges_e": {"Ga": 3.01, "In": 3.32, "O": -2.14, "Sn": 4.03}}, "notes_on_the_results": {"remarks": ["1 of the 6 melts showed Bragg peaks at first, and ended amorphous only when cooled again, faster."]}, "run_times": ["r²SCAN+rVV10 relaxation, perturbation theory with a field and Allen–Feldman sums in our DFT code (102 atoms): 881 s on 16 vCPUs (Intel Xeon)."]}